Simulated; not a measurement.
{"material": "P4/mmm TiAlN₂(001) [rock salt (100)] on Pm-3m ScPt₃(100)", "family": "joints between two conductors", "design": {"substrate": "ScPt3", "film": "TiAlN2", "fit": 1}, "method": "One abrupt interface between two stoichiometric slabs in vacuum, at 0 K, with the film strained to the substrate. Indices are on the axes of each space group's standard setting. Each crystal was relaxed beforehand in r²SCAN+rVV10 in VASP. The learned potential PET-MAD ranked its faces and endings, and with D3 chose the arrangement, and but for magnetic metals and some other magnets set the film's thinning and inner displacements and each slab's far face, which DFT holds as they are. r²SCAN+rVV10 in our DFT code (PAW, 480 eV, dipole correction) relaxed up to 6 Å on each side of the interface, and the same atoms of each slab alone, for up to three pairs of endings. The values are those of the pair with the highest work of separation less the cost of its two cuts, which is the potential's less what the bare slabs gain in DFT.", "check_against_measurements": {"summary": "The works were compared with published values for 30 pairs. The 6 pairs of solid elements, whose values rest on estimated surface energies, were 0.27 J/m² off (root mean square), but the 24 of a metal on a carbide, nitride or boride, mostly measured as liquid drops and then raised by 28% (the median by which the solid metals' calculated surface energies exceed their liquids' measured surface tensions), were 1.3 J/m² too high on average, and their differences hardly beat predicting none (1.15 against 1.26 J/m²). The work functions of 41 faces, nearly all of elements, were 0.31 eV off, and 0.11 eV too low on average. Works between other compounds, and the distance, are unchecked. About a fifth of the library was added after this comparison: most of its magnets, ordered alloys and semimetals, every crystal of over 24 atoms, and those with Pr, Nd or a noble gas.", "properties": {"work of separation": {"bar": "missed, with an error in a change of 1.18 J/m², against a bar of 0.45 and 1.44 for predicting no change", "least_change_taken_as_resolved": "1.45 J/m²"}, "contact potential": {"bar": "missed, with an error in a change of 0.41 eV, against a bar of 0.30 and 0.82 for predicting no change", "least_change_taken_as_resolved": "0.45 eV"}}}, "warnings": ["Under this face, TiAlN₂'s ordered cell has planes with unlike shares of Al and Ti, where a random alloy's are alike. So its bare levels and the values belong to this ordering and ending, and needn't be the alloy's.", "TiAlN₂ is a small ordered cell, which stands for a crystal whose mixed atoms are usually disordered.", "Nothing tests how far the two crystals would react in time, or whether this interface could be grown. Other faces, endings or oxygen contents can give very different values."], "caution": "Some of these results are doubtful; see the notes after them.", "substrate": {"formula": "ScPt3", "space_group": "Pm-3m", "lattice_lengths_A": [3.973, 3.973, 3.973], "face": "(100)", "cells_in_the_ending": 1, "outer_planes_before_relaxing": "Pt₂, ScPt at 2.0 Å", "on_the_relaxed_bare_face": "each element's outermost atom lies at a depth of 0.0 Å for Pt and 1.8 Å for Sc", "bare_work_function_eV": 5.27}, "film": {"formula": "TiAlN2", "space_group": "P4/mmm", "lattice_lengths_A": [2.923, 2.923, 4.207], "face": "(001)", "cells_in_the_ending": 1, "outer_planes_before_relaxing": "AlN, TiN at 2.1 Å", "on_the_relaxed_bare_face": "each element's outermost atom lies at a depth of 0.0 Å for N, 0.1 Å for Al and 2.1 Å for Ti", "note": "The lattice lengths are the unstrained crystal's, and the bare levels the strained film's.", "bare_work_function_eV": 2.66}, "fit": "9 cells of TiAlN₂(001) on 5 of ScPt₃(100), with [010] along [012], in 78.9 Å² and 168 atoms; the film is strained by +1.3% and +1.3% in the plane and −0.6% along its normal", "values": {"work_of_separation_J_per_m2": 3.73, "shortest_distance_across_A": 2.43, "contact_potential_eV": -2.61}, "standard_errors": {}, "definitions": {"work_of_separation_J_per_m2": "The energy to part the interface into two relaxed slabs, with the film still strained.", "shortest_distance_across_A": "The shortest distance between an atom of the substrate and one of the film.", "contact_potential_eV": "The film's work function less the substrate's, on the bare faces that join."}, "search": ["the learned potential PET-MAD, with D3's dispersion, relaxed 32 placings of 4 pairs of endings, and has a work of separation of 3.53 J/m² for this one", "ScPt₃ ends, before relaxing and in one cell of its face, in Pt₂, ScPt at 2.0 Å", "TiAlN₂ ends, before relaxing and in one cell of its face, in AlN, TiN at 2.1 Å", "TiAlN₂'s indices are on its ordered cell's axes, and its (001) is the (100) face of its parent rock salt"], "other_endings": ["in the same DFT with TiAlN₂ ending in TiN, AlN at 2.1 Å, which ranks 0.41 J/m² behind: contact potential −3.58 eV and work of separation 3.31 J/m², with a bare work function of 1.69 eV for TiAlN₂ and N–Pt nearest across (its joined cell's furthest atom, of Ti, moved 0.27 Å)", "in the same DFT with ScPt₃ ending in ScPt, Pt₂ at 2.0 Å and TiAlN₂ ending in TiN, AlN at 2.1 Å, which ranks 1.16 J/m² behind: contact potential −2.96 eV and work of separation 2.54 J/m², with a bare work function of 4.65 eV for ScPt₃, a bare work function of 1.69 eV for TiAlN₂ and N–Pt nearest across (its joined cell's furthest atom, of Pt, moved 0.40 Å)"], "bonding": "shortest distance across 2.43 Å (Al–Pt, the film's atom first); contacts within 1.17 times their covalent radii and 0.7 Å of both atoms' shortest: Al–Pt 22.8 per nm² at 2.43–2.90 Å", "structure": {"cell_A": [[3.973, 7.947, 0.0], [-7.947, 3.973, 0.0], [0.0, 0.0, 38.4]], "symbols": "Sc Pt Pt Pt Sc Pt Pt Pt Sc Pt Pt Pt Sc Pt Pt Pt Sc Pt Pt Pt Sc Pt Pt Pt Sc Pt Pt Pt Sc Pt Pt Pt Sc Pt Pt Pt Sc Pt Pt Pt Sc Pt Pt Pt Sc Pt Pt Pt Sc Pt Pt Pt Sc Pt Pt Pt Sc Pt Pt Pt Ti N Al N Ti N Al N Ti N Al N Ti N Al N Ti N Al N Ti N Al N Ti N Al N Ti N Al N Ti N Al N Ti N Al N Ti N Al N Ti N Al N Ti N Al N Ti N Al N Ti N Al N Ti N Al N Ti N Al N Ti N Al N Ti N Al N Ti N Al N Ti N Al N Ti N Al N Ti N Al N Ti N Al N Ti N Al N Ti N Al N Ti N Al N", "substrate_atoms": 60, "positions_from_the_learned_potential_A": [[-3.97, 3.97, 7.64], [-1.99, 5.96, 7.72], [-3.97, 5.96, 9.66], [-1.99, 3.97, 9.66], [-3.98, 3.97, 11.66], [-1.99, 5.96, 11.66], [-3.97, 5.96, 13.6], [-1.99, 3.97, 13.62], [-3.95, 4.01, 15.64], [-2.01, 5.94, 15.59], [-3.98, 5.96, 17.66], [-2.0, 3.95, 17.64], [-3.97, 7.95, 7.64], [-1.99, 9.93, 7.72], [-3.97, 9.93, 9.66], [-1.99, 7.95, 9.66], [-3.98, 7.95, 11.66], [-1.99, 9.93, 11.66], [-3.98, 9.93, 13.62], [-2.0, 7.94, 13.61], [-4.0, 7.91, 15.64], [-1.99, 9.94, 15.55], [-3.92, 9.97, 17.63], [-1.98, 7.91, 17.53], [-3.97, 11.92, 7.64], [-5.96, 5.96, 7.72], [0.0, 1.99, 9.66], [-5.96, 3.97, 9.66], [3.97, 7.95, 11.66], [-5.96, 5.96, 11.66], [0.0, 1.99, 13.62], [-5.95, 3.98, 13.61], [-7.92, 3.99, 15.59], [-5.94, 5.99, 15.59], [0.03, 2.05, 17.55], [-5.98, 4.01, 17.53], [0.0, 3.97, 7.64], [1.98, 5.96, 7.72], [0.0, 5.96, 9.66], [1.99, 3.97, 9.66], [-0.0, 3.97, 11.66], [1.99, 5.96, 11.66], [-0.0, 5.96, 13.62], [1.98, 3.98, 13.62], [0.0, 3.98, 15.61], [2.01, 5.97, 15.62], [-0.04, 5.91, 17.55], [-5.94, 7.98, 17.64], [0.0, 7.95, 7.64], [-1.99, 1.99, 7.72], [0.0, 9.93, 9.66], [1.99, 7.95, 9.66], [-0.0, 7.95, 11.66], [-1.99, 1.99, 11.66], [-3.97, 1.99, 13.62], [1.98, 7.95, 13.64], [-0.03, 7.93, 15.59], [-2.01, 1.98, 15.62], [-0.06, 9.91, 17.63], [1.99, 7.95, 17.62], [0.01, 7.31, 30.72], [-1.98, 6.65, 30.76], [-1.98, 6.65, 28.73], [0.01, 7.31, 28.73], [0.01, 7.31, 26.67], [-1.98, 6.65, 26.67], [-2.0, 6.62, 24.55], [0.01, 7.32, 24.64], [0.0, 7.3, 22.42], [-1.97, 6.67, 22.64], [-1.85, 6.83, 19.77], [-0.08, 7.15, 20.42], [-2.64, 2.01, 30.72], [-0.66, 9.3, 30.76], [-0.65, 9.3, 28.73], [-2.64, 2.01, 28.73], [-2.64, 2.01, 26.67], [-0.65, 9.3, 26.67], [-0.66, 9.31, 24.57], [-2.65, 2.01, 24.65], [-2.64, 2.02, 22.44], [-0.66, 9.3, 22.6], [0.7, 8.62, 19.55], [-2.55, 2.17, 20.47], [-1.32, 4.66, 30.72], [-3.31, 4.0, 30.76], [-3.3, 4.0, 28.73], [-1.32, 4.66, 28.73], [-1.31, 4.66, 26.67], [-3.3, 4.0, 26.67], [-3.29, 4.04, 24.56], [-1.32, 4.67, 24.65], [-1.32, 4.66, 22.06], [-3.33, 3.98, 22.65], [-3.42, 3.72, 19.74], [0.01, 4.01, 20.57], [2.66, 5.99, 30.72], [0.67, 5.33, 30.76], [0.67, 5.33, 28.73], [2.66, 5.99, 28.73], [2.66, 5.99, 26.67], [0.67, 5.33, 26.67], [0.65, 5.29, 24.56], [2.66, 6.0, 24.65], [2.66, 5.99, 22.43], [0.68, 5.36, 22.66], [0.82, 5.54, 19.82], [2.58, 5.84, 20.47], [0.01, 0.69, 30.72], [1.99, 7.97, 30.76], [2.0, 7.98, 28.73], [0.01, 0.69, 28.73], [0.01, 0.69, 26.67], [2.0, 7.97, 26.67], [2.0, 7.98, 24.58], [0.01, 0.69, 24.64], [0.02, 0.71, 22.42], [2.0, 7.98, 22.62], [3.31, 7.33, 19.54], [0.1, 0.86, 20.42], [1.33, 3.34, 30.72], [-0.66, 2.68, 30.76], [-0.65, 2.68, 28.73], [1.33, 3.34, 28.73], [1.33, 3.34, 26.67], [-0.65, 2.68, 26.67], [-0.63, 2.72, 24.56], [1.34, 3.34, 24.65], [1.34, 3.35, 22.06], [-0.66, 2.65, 22.66], [-0.8, 2.47, 19.83], [-5.28, 6.68, 20.53], [-2.64, 8.64, 30.72], [-4.63, 7.97, 30.76], [-4.62, 7.98, 28.73], [-2.64, 8.64, 28.73], [-2.64, 8.64, 26.67], [-4.63, 7.97, 26.67], [-4.63, 7.94, 24.56], [-2.64, 8.65, 24.64], [-2.64, 8.63, 22.37], [-4.61, 8.0, 22.65], [-4.5, 8.25, 19.75], [-2.71, 8.48, 20.38], [-5.29, 3.34, 30.72], [-3.31, 10.62, 30.76], [-3.3, 10.62, 28.73], [-5.29, 3.34, 28.73], [-5.29, 3.34, 26.67], [-3.3, 10.62, 26.67], [-3.29, 10.63, 24.57], [-5.29, 3.33, 24.65], [-5.29, 3.35, 22.36], [-3.3, 10.63, 22.6], [-1.98, 9.95, 19.3], [-5.22, 3.49, 20.37], [-3.97, 5.99, 30.72], [-5.95, 5.33, 30.76], [-5.95, 5.33, 28.73], [-3.96, 5.99, 28.73], [-3.96, 5.99, 26.67], [-5.95, 5.33, 26.67], [-5.93, 5.36, 24.55], [-3.96, 5.99, 24.65], [-3.97, 5.99, 22.03], [-5.96, 5.3, 22.64], [-6.07, 5.15, 19.75], [-2.65, 5.3, 20.54]], "relaxed_positions_A": [[-3.97, 3.97, 7.64], [-1.99, 5.96, 7.72], [-3.97, 5.96, 9.66], [-1.99, 3.97, 9.66], [-3.98, 3.97, 11.66], [-1.99, 5.96, 11.66], [-3.97, 5.96, 13.61], [-1.98, 3.97, 13.63], [-3.96, 3.99, 15.63], [-2.01, 5.94, 15.61], [-3.98, 5.96, 17.66], [-1.99, 3.96, 17.65], [-3.97, 7.95, 7.64], [-1.99, 9.93, 7.72], [-3.97, 9.93, 9.66], [-1.99, 7.95, 9.66], [-3.98, 7.95, 11.66], [-1.99, 9.93, 11.66], [-3.98, 9.93, 13.62], [-1.99, 7.94, 13.62], [-3.99, 7.94, 15.63], [-1.99, 9.94, 15.56], [-3.92, 9.97, 17.63], [-1.97, 7.91, 17.52], [-3.97, 11.92, 7.64], [-5.96, 5.96, 7.72], [0.0, 1.99, 9.66], [-5.96, 3.97, 9.66], [3.97, 7.95, 11.66], [-5.96, 5.96, 11.66], [0.01, 1.99, 13.64], [-5.96, 3.98, 13.62], [-7.94, 3.99, 15.6], [-5.94, 5.98, 15.61], [0.04, 2.06, 17.54], [-5.98, 4.02, 17.52], [0.0, 3.97, 7.64], [1.98, 5.96, 7.72], [0.0, 5.96, 9.66], [1.99, 3.97, 9.66], [-0.0, 3.97, 11.66], [1.99, 5.96, 11.66], [-0.01, 5.96, 13.64], [1.98, 3.98, 13.63], [0.0, 3.98, 15.59], [2.02, 5.98, 15.62], [-0.04, 5.9, 17.54], [-5.96, 7.97, 17.65], [0.0, 7.95, 7.64], [-1.99, 1.99, 7.72], [0.0, 9.93, 9.66], [1.99, 7.95, 9.66], [-0.0, 7.95, 11.66], [-1.99, 1.99, 11.66], [-3.97, 1.99, 13.62], [1.99, 7.95, 13.63], [-0.01, 7.94, 15.6], [-2.02, 1.98, 15.62], [-0.06, 9.91, 17.63], [1.99, 7.95, 17.62], [0.01, 7.31, 30.8], [-1.98, 6.65, 30.84], [-1.98, 6.65, 28.81], [0.01, 7.31, 28.81], [0.01, 7.31, 26.74], [-1.98, 6.65, 26.74], [-2.0, 6.62, 24.58], [0.01, 7.32, 24.72], [0.01, 7.3, 22.39], [-1.97, 6.66, 22.69], [-1.86, 6.81, 19.76], [-0.09, 7.14, 20.46], [-2.64, 2.01, 30.8], [-0.66, 9.3, 30.84], [-0.65, 9.3, 28.81], [-2.64, 2.01, 28.81], [-2.64, 2.01, 26.74], [-0.65, 9.3, 26.74], [-0.66, 9.3, 24.61], [-2.65, 2.0, 24.72], [-2.65, 2.02, 22.41], [-0.66, 9.3, 22.65], [0.69, 8.63, 19.56], [-2.53, 2.17, 20.52], [-1.32, 4.66, 30.8], [-3.31, 4.0, 30.84], [-3.3, 4.0, 28.81], [-1.32, 4.66, 28.81], [-1.31, 4.66, 26.74], [-3.3, 4.0, 26.74], [-3.3, 4.03, 24.59], [-1.32, 4.66, 24.72], [-1.32, 4.65, 22.1], [-3.32, 3.98, 22.7], [-3.4, 3.73, 19.74], [0.01, 4.0, 20.63], [2.66, 5.99, 30.8], [0.67, 5.32, 30.84], [0.67, 5.32, 28.81], [2.66, 5.99, 28.81], [2.66, 5.99, 26.74], [0.67, 5.32, 26.74], [0.65, 5.29, 24.6], [2.67, 6.0, 24.72], [2.67, 5.98, 22.41], [0.67, 5.34, 22.72], [0.8, 5.51, 19.81], [2.55, 5.83, 20.52], [0.01, 0.69, 30.8], [1.99, 7.97, 30.84], [2.0, 7.97, 28.81], [0.01, 0.69, 28.81], [0.01, 0.69, 26.74], [2.0, 7.97, 26.74], [2.0, 7.97, 24.61], [0.01, 0.68, 24.72], [0.01, 0.7, 22.39], [2.0, 7.97, 22.67], [3.31, 7.31, 19.56], [0.11, 0.85, 20.46], [1.33, 3.34, 30.8], [-0.66, 2.67, 30.84], [-0.65, 2.68, 28.81], [1.33, 3.34, 28.81], [1.33, 3.34, 26.74], [-0.65, 2.67, 26.74], [-0.63, 2.7, 24.6], [1.34, 3.34, 24.72], [1.34, 3.35, 22.1], [-0.65, 2.65, 22.72], [-0.78, 2.49, 19.82], [-5.28, 6.67, 20.57], [-2.64, 8.63, 30.8], [-4.63, 7.97, 30.84], [-4.62, 7.97, 28.81], [-2.64, 8.64, 28.81], [-2.64, 8.63, 26.74], [-4.63, 7.97, 26.74], [-4.63, 7.94, 24.59], [-2.63, 8.64, 24.72], [-2.64, 8.63, 22.33], [-4.61, 7.99, 22.7], [-4.52, 8.24, 19.74], [-2.73, 8.46, 20.41], [-5.29, 3.34, 30.8], [-3.31, 10.62, 30.84], [-3.3, 10.62, 28.81], [-5.29, 3.34, 28.81], [-5.29, 3.34, 26.74], [-3.3, 10.62, 26.74], [-3.29, 10.62, 24.6], [-5.29, 3.33, 24.72], [-5.29, 3.34, 22.33], [-3.3, 10.62, 22.65], [-1.98, 9.95, 19.31], [-5.2, 3.51, 20.41], [-3.97, 5.99, 30.8], [-5.95, 5.32, 30.84], [-5.95, 5.32, 28.81], [-3.96, 5.99, 28.81], [-3.96, 5.99, 26.74], [-5.95, 5.32, 26.74], [-5.93, 5.35, 24.58], [-3.96, 5.99, 24.72], [-3.96, 5.99, 22.07], [-5.95, 5.31, 22.68], [-6.06, 5.16, 19.75], [-2.65, 5.3, 20.57]], "largest_force_eV_per_A": 0.053}, "notes_on_the_results": {"warnings": ["The joined cell has rearranged, moving an atom of Al in TiAlN₂ by 1.9 Å, and another search could end elsewhere.", "The crystals have begun to react or mix, and the values include that. These atoms have lost at least half of their shortest bonds to their own crystal, and are bonded to the other: 3 Al of TiAlN₂ (from N to Pt)."]}, "run_times": ["structure search with the learned potential PET-MAD and D3 (168 atoms): 393 s on 16 vCPUs (AMD EPYC).", "r²SCAN+rVV10 relaxation of a slab in our DFT code, 7 runs (60 to 168 atoms): 37 to 499 s each on 16 vCPUs (AMD EPYC, Intel Xeon).", "r²SCAN+rVV10 single point of a slab in our DFT code, 7 runs (60 to 168 atoms): 29 to 515 s each on 16 vCPUs (AMD EPYC)."]}